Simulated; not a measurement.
{"formula": "Sr2Ir2Ge2B", "space_group": "C2/m", "property": "electric field gradients and quadrupole couplings", "method": {"name": "r²SCAN", "program": "dft", "known_error": "These runs use's own PAW data, which differ from the ground state's."}, "notes": ["The gradients are for atoms at rest. Vzz is the tensor's principal value of largest size. A coupling is the size of eQVzz/h, for the isotope's tabulated quadrupole moment Q (Stone, IAEA, INDC(NDS)-0833, 2021).", "Spin–orbit coupling is left out, which can move the gradients at and beside Ir. In our tests it moved some heavy elements' by next to nothing, and Bi's in Bi₂Se₃ by over half."], "caution": "Some of these results are doubtful; see the notes after them.", "values": {"sites": {"Sr": {"Vzz_1e21_V_per_m2": 2.67, "asymmetry": 0.21, "isotope": "87Sr", "quadrupole_coupling_size_MHz": 19.7, "highest_NQR_line_MHz": 3.27}, "Ir": {"Vzz_1e21_V_per_m2": 4.97, "asymmetry": 0.26, "Vzz_axis": "at 75° to its shortest bond (to B)", "isotope": "191Ir", "quadrupole_coupling_size_MHz": 98.1, "highest_NQR_line_MHz": 49.6}, "Ge": {"Vzz_1e21_V_per_m2": 10.9, "asymmetry": 0.4, "isotope": "73Ge", "quadrupole_coupling_size_MHz": 51.5, "highest_NQR_line_MHz": 8.47}, "B": {"Vzz_1e21_V_per_m2": -2.53, "asymmetry": 0.18, "isotope": "11B", "quadrupole_coupling_size_MHz": 2.49, "highest_NQR_line_MHz": 1.25}}}, "structure": {"cell": {"a": 11.587, "b": 4.296, "c": 7.464, "beta": 127.78}, "sites": [["Sr", "4i", 0.4384, 0, 0.6908], ["Ir", "4i", 0.1933, 0, 0.0799], ["Ge", "4i", 0.1831, 0, 0.7402], ["B", "2a", 0, 0, 0]], "relaxed_in": "r²SCAN", "starting_structure": "a calculated one from the Alexandria database"}, "ground_state": {"method": "r²SCAN", "program": "dft", "energy_above_hull_meV_per_atom": 0, "magnetic_order": "none"}, "notes_on_the_results": {"notes": ["By Löwdin's projections in the DFT code, Ir's d orbitals hold 7.96 electrons, and dxy + dx²−y² − (dxz + dyz)/2 − dz² is −0.09, with z along the axis of Vzz. These counts move charge from anions to cations, so they compare only between sites with like neighbours, and to about 0.03 electron. A positive imbalance makes Vzz more positive, but uneven p orbitals, which aren't counted, often outweigh it.", "The gradient at Ir is less sure than the known error says.", "At Sr, Ge and B, a coarser mesh of k-points may change the gradient by up to a quarter, or by 0.04 × 10²¹ V/m² where it is small."]}, "run_times": {"this_property": ["r²SCAN single point with electric field gradients (7 atoms, 2,880 k-points): 26 s on 16 vCPUs (Intel Xeon).", "r²SCAN single point with electric field gradients on a coarser k-mesh as a check (7 atoms, 1,200 k-points): 29 s on 4 vCPUs (Intel Xeon).", "r²SCAN single point (7 atoms, 672 k-points): 10 s on 16 vCPUs (AMD EPYC).", "Together these used 12 vCPU-minutes."]}}